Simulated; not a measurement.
{"formula": "C5H6N2O2S", "space_group": "P-1", "property": "Bader charges", "method": {"name": "r²SCAN+rVV10, with Bader's analysis of the density", "program": "our DFT code", "known_error": "In our tests on over 100 crystals, our DFT code's and VASP's mean charges of an element differed by 0.01 e in the median, and by about 0.3 e at most, in perchlorates, where our DFT code's match a calculation with all the electrons."}, "notes": ["Sites are numbered by element in the order of the structure's list, and are given only where an element's atoms differ by 0.05 e or more.", "A Bader charge is not an oxidation state: in a salt it's usually smaller, and in an alloy it also counts how the atoms share the space.", "Our own script averages the atoms' charges, and gives any maximum of the density on a bond between two like atoms of a non-metal or metalloid to those atoms.", "The remaining notes are on the crystal's structure and ground state.", "In a crystal of molecules, the gap in r²SCAN+rVV10 was typically 35 to 45% narrower than by G₀W₀ in our tests."], "values": {"mean_charges_e": {"C": 0.19, "H": 0.23, "O": -1.4, "N": -1.38, "S": 3.24}, "charges_of_unlike_sites_e": {"C1": -0.2, "C2": 0.58, "C3": -0.01, "C4": 0.55, "C5": 0.0, "H1": 0.48, "H2": 0.49, "H3": 0.09, "H4": 0.13, "H5": 0.08, "H6": 0.1, "N1": -1.3, "N2": -1.46}, "mean_basin_volumes_Å3": {"C": 10.3, "H": 5.0, "O": 17.7, "N": 15.9, "S": 5.5}}, "structure": {"cell": {"a": 4.956, "b": 6.881, "c": 9.616, "alpha": 108.04, "beta": 94.7, "gamma": 95.42}, "sites": [["C", "2i", 0.0578, 0.2966, 0.2546], ["C", "2i", 0.0885, 0.3018, 0.4008], ["C", "2i", 0.1465, 0.8407, 0.8445], ["C", "2i", 0.2755, 0.9486, 0.6436], ["C", "2i", 0.3152, 0.9677, 0.7921], ["H", "2i", 0.0591, 0.3443, 0.8484], ["H", "2i", 0.0805, 0.743, 0.3337], ["H", "2i", 0.1701, 0.8464, 0.9588], ["H", "2i", 0.2509, 0.404, 0.4791], ["H", "2i", 0.4043, 0.0473, 0.6005], ["H", "2i", 0.4737, 0.0819, 0.8638], ["O", "2i", 0.2703, 0.3855, 0.0423], ["O", "2i", 0.485, 0.465, 0.7035], ["N", "2i", 0.0785, 0.8168, 0.5482], ["N", "2i", 0.1121, 0.68, 0.2245], ["S", "2i", 0.2644, 0.4759, 0.1984]], "relaxed_in": "r²SCAN+rVV10", "starting_structure": "a measured one from the Crystallography Open Database"}, "ground_state": {"method": "r²SCAN+rVV10", "program": "our DFT code", "energy_above_hull_meV_per_atom": 255, "magnetic_order": "none"}, "run_times": {"this_property": ["Our DFT code, r²SCAN+rVV10 single point with Bader charges (32 atoms, 140 k-points): 20 s on 16 vCPUs (AMD EPYC)."]}}